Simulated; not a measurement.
{"formula": "Cs3Sc2CrTe6", "space_group": "C2/m", "property": "relaxed structure and formation energy", "method": {"name": "r²SCAN+rVV10", "program": "dft"}, "notes": ["A learned potential took the relaxation's first steps, and DFT finished it. No distortion of lower symmetry was looked for, except any that an order of spins or orbitals brings, so the crystal may be unstable against one.", "The values with spin–orbit coupling rest on a further run, with no atom moved and the spins started along c. All the others leave it out.", "The hull is built from a list of measured and predicted phases of these elements, in the same method. Most of those were relaxed by a learned potential and then loosely by DFT, which in a few left the potential's cell as it was.", "In our tests the cohesive energies of 22 transition metals missed by 0.4 eV per atom on average, and a compound carries its elements' errors in proportion.", "A label such as Cs1 counts that element's sites, in the structure's order.", "Our list of phases has no other structure of this formula, so none was compared.", "Without a U, the gap in r²SCAN+rVV10 of a compound with moments on an open d shell can be several times too narrow.", "With spin–orbit coupling a gap in r²SCAN+rVV10 is usually too narrow, so it needn't be nearer the real one than the gap without.", "r²SCAN+rVV10 can choose the wrong magnetic order, or give one to a crystal that really has none."], "caution": "Some of these results are doubtful; see the notes after them.", "structure": {"cell": {"a": 7.384, "b": 12.795, "c": 9.081, "beta": 105.75}, "sites": [["Cs", "2a", 0, 0, 0], ["Cs", "4g", 0, 0.3273, 0], ["Sc", "4h", 0, 0.1661, 0.5], ["Cr", "2d", 0, 0.5, 0.5], ["Te", "4i", 0.2399, 0, 0.6793], ["Te", "8j", 0.2187, 0.34, 0.6764]], "relaxed_in": "r²SCAN+rVV10", "before_relaxation": {"source": "a calculated one from the Alexandria database", "space_group": "C2/m", "cell": {"a": 7.48, "b": 12.963, "c": 9.13, "beta": 105.89}, "sites": [["Cs", "2a", 0, 0, 0], ["Cs", "4g", 0, 0.3285, 0], ["Sc", "4h", 0, 0.1662, 0.5], ["Cr", "2d", 0, 0.5, 0.5], ["Te", "4i", 0.2401, 0, 0.6765], ["Te", "8j", 0.2175, 0.3405, 0.6744]]}}, "values": {"formation_energy_eV_per_atom": -1.237, "energy_above_hull_meV_per_atom": 21, "cohesive_energy_eV_per_atom": 3.7, "band_gap_eV": 0.8, "gap_is_direct": false, "least_direct_gap_eV": 0.93, "density_g_per_cm3": 5.25, "volume_Å3_per_atom": 34.41, "magnetic_order": "ferromagnetic", "kind_of_order_is_decided_in_this_method": false, "net_moment_μB_per_formula_unit": 3.0, "formation_energy_with_spin_orbit_eV_per_atom": -1.23, "band_gap_with_spin_orbit_eV": 0.52, "dimensions_of_bonding": 3, "is_polar": false, "nearest_neighbours_Å": {"Cr–Te": 2.82, "Sc–Te": 2.95, "Cs–Te": 3.72}, "neighbours": {"Cs1": "6 Te (4 at 3.72 and 2 at 3.80 Å)", "Cs2": "6 Te (2 at 3.72, 2 at 3.74 and 2 at 3.77 Å)", "Sc": "6 Te (4 at 2.95 and 2 at 2.96 Å) [ScTe₆ octahedron, angles 82 to 95°]", "Cr": "6 Te (4 at 2.82 and 2 at 2.84 Å) [CrTe₆ octahedron, angles 87 to 93°]", "Te1": "1 Cr at 2.84 Å, 2 Sc at 2.96 Å and 3 Cs (2 at 3.74 and 1 at 3.80 Å)", "Te2": "1 Cr at 2.82 Å, 2 Sc at 2.95 Å and 3 Cs (2 at 3.72 and 1 at 3.77 Å)"}, "lowest_mixture_of_other_formulas": [{"formula": "CsScTe2", "space_group": "P6_3/mmc", "share_of_atoms": 0.556, "formation_energy_eV_per_atom": -1.485, "structure_is_from": "Alexandria"}, {"formula": "CsCr3Te5", "space_group": "C2/m", "share_of_atoms": 0.25, "formation_energy_eV_per_atom": -0.646, "structure_is_by_analogy": true}, {"formula": "Cs3ScTe3", "space_group": "C2/m", "share_of_atoms": 0.194, "formation_energy_eV_per_atom": -1.396, "structure_is_from": "OQMD"}], "energy_above_that_mixture_meV_per_atom": 21}, "notes_on_the_results": {"notes": ["Another state ties with parallel spins, which are shown by convention.", "Through its 6 Te, Sc shares edges with 3 Sc and 3 Cr. Through its 6 Te, Cr shares edges with 6 Sc. That count leaves out Cs.", "The formation energy is relative to bcc Cs, hcp Sc (ferromagnetic in r²SCAN+rVV10, unlike the real metal; the moments lower that metal by about 40 meV per Sc atom), antiferromagnetic bcc Cr and trigonal Te.", "The magnetic order is undecided, since the lowest states are too close to rank with confidence.", "The gap depends on the order: in r²SCAN+rVV10 and on the same k-points, another state, with opposed spins and no net moment, has a gap that is 0.10 eV wider.", "The band gap is indirect, from Γ to the zone-boundary point k = (0, 1, 0). Both edges of the gap belong to the majority spin. The least direct gap within one spin lies at Γ. Here k is in the reciprocal axes of the conventional cell."], "on_the_method": {"known_error": "On compounds with a large volume per atom in our tests, it missed measured formation enthalpies by 0.06 eV per atom and volumes by 1.7% on average. Its competing phases and elements may have used any of our builds. Put on one zero, their energies agreed within 0.13 meV per atom in nine of ten, but about one magnetic run in fifty ended in another state."}}, "run_times": {"relaxation_and_ground_state": ["The learned potential PET-OMat, first guess at the structure, which DFT may not use (12 atoms): 11 s on 4 vCPUs (AMD EPYC).", "r²SCAN+rVV10 single point, 2 runs (12 atoms, spin-polarised): 24 s (30 k-points, light settings) and 28 s (3×3×3 k-mesh) on 4 vCPUs (Intel Xeon).", "r²SCAN+rVV10 single point, 12 runs (spin-polarised): from 7 s (12 atoms, 36 k-points, light settings) to 46 s (24 atoms, 50 k-points) on 16 vCPUs (Intel Xeon), summing to 3.9 min.", "r²SCAN+rVV10 relaxation (12 atoms, 48 k-points, spin-polarised, 5 steps): 20 s on 16 vCPUs (Intel Xeon).", "r²SCAN+rVV10 single point with band energies, 3 runs (12 atoms, spin-polarised): from 15 s (100 k-points, bands at 10 k-points) to 52 s (100 k-points, bands at 118 k-points) on 16 vCPUs (Intel Xeon), summing to 83 s.", "r²SCAN+rVV10+SOC single point with band energies, 2 runs (12 atoms, 30 k-points): 31 s (bands at 14 k-points) and 70 s (with a search for the band edges over many further k-points) on 16 vCPUs (Intel Xeon).", "Together these used 2.0 vCPU-hours."]}}